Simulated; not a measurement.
{"formula": "CuSCN", "space_group": "R3m", "property": "quasiparticle band gap", "method": {"name": "G₀W₀ from r²SCAN with the DFT code's correction for the incomplete basis, without phonons or spin–orbit coupling, but for the values that name the coupling", "program": "The DFT code, with the basis correction from", "known_error": "In our tests on 40 compounds of Cu, G₀W₀ from r²SCAN with the basis correction and the self-energy's diagonal alone missed 26 measured band gaps by 0.3 eV on average (by 14% in the median) and by 0.8 at worst, and was too wide in 6 and too narrow in 20. It lay from 0.19 eV below to 0.78 eV above the 14 measured optical gaps, which excitons can lower, and differed from them by 7% in the median. Spin–orbit coupling was included in those tests."}, "notes": ["The quasiparticles' weights and the gaps between the same states are interpolated between the mesh's points, where other states can leak into them, and so are only rough.", "For the gap with spin–orbit coupling, each band edge is moved as the coupling moves it in r²SCAN.", "Excitons absorb light below this gap: by some tens of meV in a covalent semiconductor, by up to several tenths of an eV in an oxide, and by 1 to 4 eV where molecular ions or separate groups, such as NO₂⁻ or VO₄³⁻, hold them.", "Coordinates of k are in the reciprocal axes of the conventional cell."], "values": {"band_gap_eV": 3.9, "gap_type": "indirect", "valence_top_at": "zone-boundary point k = (0, 0, 1.5)", "conduction_bottom_at": "Γ", "least_direct_gap_eV": 4.06, "least_direct_gap_at": "zone-boundary point k = (0, 0, 1.5)", "numerical_error_eV": 0.26, "quasiparticle_weight_at_valence_top": 0.72, "quasiparticle_weight_at_conduction_bottom": 0.81, "gap_between_the_same_states_in_r²SCAN_eV": 2.66, "gap_between_the_same_states_with_bare_exchange_eV": null, "band_gap_with_spin_orbit_eV": 3.88, "least_direct_gap_with_spin_orbit_eV": 4.04}, "measured": ["Measured: band gap 3.6 eV (beta, hexagonal (rhombohedral), powder, UV-visible absorption).", "Measured: optical gap 3.6 eV (β, p-type, absorption edge at 345 nm, diffuse reflectance).", "Measured on CuSCN (rhombohedral beta-CuSCN, R3m): smallest direct gap 3.84 eV (film, UV-vis absorption)."], "structure": {"cell": {"a": 3.788, "c": 16.377}, "sites": [["Cu", "3a", 0, 0, 0], ["C", "3a", 0, 0, 0.1862], ["N", "3a", 0, 0, 0.115], ["S", "3a", 0, 0, 0.2876]], "relaxed_in": "r²SCAN", "starting_structure": "a calculated one from the Materials Project"}, "ground_state": {"method": "r²SCAN", "program": "dft", "energy_above_hull_meV_per_atom": 286, "band_gap_eV": 2.39, "magnetic_order": "none"}, "notes_on_the_results": {"notes": ["In r²SCAN the conduction-band bottom lies elsewhere, at a point near k = (0.44, 0, 0.92). G₀W₀ puts the band there 0.09 eV above its own bottom.", "On 108 k-points, with the screening and the empty bands cut off at 100 eV, G₀W₀'s gap is an unconverged 3.24 eV between the final edge states. Extrapolating the mesh, from 32 and 108 points, changes that by 0.00 eV. The DFT code's own correction for the incomplete basis, taken from two further runs on that finer mesh, one without it and one with it and with the program's own choice of bands and screening cutoff, changes it by +0.65 eV. An edge lies between the mesh's points, where the correction is interpolated. The numerical error is about ±0.26 eV, mostly from the basis. The basis's share of that error isn't measured for this crystal, but is taken as 40% of the correction, and at least 0.25 eV.", "An edge lies at a k-point that only the coarser mesh has, so the gap with bare exchange isn't given.", "The compact d levels of Cu converge very slowly with the basis in GW, so where they form a band edge, the gap rests on the DFT code's correction for that basis, and may be off by a few tenths of an eV.", "As is usual, this G₀W₀ takes only the self-energy's diagonal, and linearises the quasiparticle equation. The weights Z are from the runs without the basis correction.", "The DFT code gives the quasiparticle levels and their correction for the basis, and our own scripts extrapolate them in k-points and interpolate them onto a denser mesh of k-points."]}, "run_times": {"this_property": ["G₀W₀@r²SCAN quasiparticle energies with their ground state, 2 runs (4 atoms, 171 bands, 100 eV screening cutoff): 6 s (32 k-points) and 27 s (108 k-points) on 4 vCPUs.", "r²SCAN single point with band energies, 2 runs (4 atoms, 196 k-points): 5 s (bands at 1 k-point) and 9 s (bands at 14 k-points) on 4 vCPUs.", "G₀W₀@r²SCAN quasiparticle energies without the basis correction, with their ground state (4 atoms, 108 k-points, 171 bands, 100 eV screening cutoff): 29 s on 4 vCPUs (Intel Xeon).", "G₀W₀@r²SCAN quasiparticle energies with the basis correction, with their ground state (4 atoms, 108 k-points, 121 bands, 100 eV screening cutoff): 21 s on 4 vCPUs (Intel Xeon).", "r²SCAN+SOC single point with band energies (4 atoms, 196 k-points, with a search for the band edges over many further k-points): 30 s on 4 vCPUs (Intel Xeon).", "Together these used 8.5 vCPU-minutes."]}}